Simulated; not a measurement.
{"formula": "Ru3IrO8", "space_group": "Immm", "property": "Raman spectrum", "method": {"name": "harmonic modes at Γ, from force constants by displacements in r²SCAN", "program": "The DFT code, with our own scripts for the modes and their symmetries", "known_error": "In our tests on 8 metals, half of 23 measured Raman lines were met within 2.1%, but three were 13 to 15% off."}, "notes": ["Only a few kinds of bond are examined in naming a mode's motion, so it may also stretch others.", "The lines' areas aren't calculated.", "Scattering by magnons is left out.", "The k-points can move a metal's low modes far: in our tests a denser mesh raised one by half in one metal, and made a large imaginary one real in another.", "The values leave out spin–orbit coupling.", "The remaining notes are on the crystal's structure and ground state.", "Without a U, r²SCAN can turn an insulating oxide or halide with moments into a metal.", "The magnetic orders were compared without spin–orbit coupling, which is strong on Ru, and can change which is lowest.", "r²SCAN can give a metal moments that are too large, or that the real one lacks, and can choose the wrong order."], "caution": "Some of these results are doubtful; see the notes after them.", "structure": {"cell": {"a": 6.259, "b": 6.347, "c": 6.341}, "sites": [["Ru", "2a", 0, 0, 0], ["Ru", "4f", 0.2507, 0.5, 0], ["Ir", "2b", 0, 0.5, 0.5], ["O", "4i", 0, 0, 0.3058], ["O", "4j", 0.5, 0, 0.3061], ["O", "8n", 0.2496, 0.1941, 0]], "relaxed_in": "r²SCAN", "starting_structure": "an ordered model of a disordered alloy, made by putting other elements into a structure from the Materials Project or the Crystallography Open Database and relaxing it with the learned potential PET-OMat"}, "values": {"lines_allowed_by_symmetry": 15, "strongest_line_cm-1": null, "strongest_line_percent_of_area": null, "strongest_line_efficiency_1e-9_per_cm_per_sr": null, "total_efficiency_1e-9_per_cm_per_sr": null, "lines": [{"frequency_cm-1": 184, "symmetry": "B3g", "kinetic_energy_and_motion": "O 100%"}, {"frequency_cm-1": 215, "symmetry": "B2g", "kinetic_energy_and_motion": "Ru 72%, O 28%"}, {"frequency_cm-1": 216, "symmetry": "B1g", "kinetic_energy_and_motion": "Ru 94%"}, {"frequency_cm-1": 329, "symmetry": "B2g", "kinetic_energy_and_motion": "O 73%, Ru 27%"}, {"frequency_cm-1": 330, "symmetry": "Ag", "kinetic_energy_and_motion": "Ru 94%"}, {"frequency_cm-1": 355, "symmetry": "B3g", "kinetic_energy_and_motion": "O 100%"}, {"frequency_cm-1": 414, "symmetry": "B3g", "kinetic_energy_and_motion": "O 100%"}, {"frequency_cm-1": 524, "symmetry": "B2g", "kinetic_energy_and_motion": "O 100%; stretches Ru–O"}, {"frequency_cm-1": 534, "symmetry": "B2g", "kinetic_energy_and_motion": "O 100%; stretches Ru–O"}, {"frequency_cm-1": 538, "symmetry": "B1g", "kinetic_energy_and_motion": "O 100%"}, {"frequency_cm-1": 574, "symmetry": "Ag", "kinetic_energy_and_motion": "O 96%; stretches Ru–O"}, {"frequency_cm-1": 624, "symmetry": "B1g", "kinetic_energy_and_motion": "O 95%; stretches Ru–O"}, {"frequency_cm-1": 645, "symmetry": "Ag", "kinetic_energy_and_motion": "O 99%; stretches Ru–O"}, {"frequency_cm-1": 672, "symmetry": "Ag", "kinetic_energy_and_motion": "O 100%; stretches Ru–O and Ir–O"}, {"frequency_cm-1": 706, "symmetry": "Ag", "kinetic_energy_and_motion": "O 100%; stretches Ru–O"}], "optical_modes_by_where_symmetry_allows_them": {"Raman": "5Ag + 3B1g + 4B2g + 3B3g", "infrared": "5B1u + 6B2u + 6B3u", "neither Raman nor infrared": "Au"}}, "ground_state": {"method": "r²SCAN", "program": "dft", "energy_above_hull_meV_per_atom": 0, "magnetic_order": "ferrimagnetic"}, "notes_on_the_results": {"notes": ["In r²SCAN the crystal has no gap, so any laser would be in resonance.", "A separate calculation of its harmonic spectrum, by frozen waves, found no imaginary mode at its own wavevectors."]}, "run_times": {"this_property": ["r²SCAN finite-difference Γ-point phonons with their ground state (12 atoms, 9×9×9 k-mesh, spin-polarised): 12 min on 16 vCPUs (AMD EPYC)."]}}